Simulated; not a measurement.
{"material": "amorphous SiO₂/largely crystalline HfO₂ with an oxide layer of 75% Po and 25% In", "family": "dipole layers between amorphous silica and largely crystalline hafnia", "design": {"dopant": "Po", "codopant": "In", "share": 25}, "added_cations_1e14_per_cm2": {"In": 1.81, "Po": 5.44}, "method": "Learned potentials made this structure. NEP89 quenched the two films, and PET-MAD relaxed them, and then, with every mass set to 25 u, melted the middle of the stack at 5000 K, held it at 3200 K for 4.5 ps, cooled it to 1400 K in 9 ps and then to 100 K, and relaxed it. r²SCAN at 500 eV (PAW, Γ point, dipole correction) then relaxed it for up to 12 steps, towards 0.12 eV/Å. Atoms tagged 0 stayed where the potentials put them, and those tagged 2 moved as one body. The undoped stacks' and crystalline oxides' values were calculated beforehand in the DFT code, with the same PAW files. A threshold shift is the vacuum step of a blank, which is the same stack with a layer of HfO₂, less this stack's.", "check_against_measurements": "This method missed its check: for six elements, differences between mean shifts were 0.32 V off, where 0.25 was allowed and predicting no change gives 0.44. That supports a large change's direction, and not its size. The other quantities are unchecked. No measured shift was compared for In. No measured shift was compared for Po.", "limits": "There is no silicon channel, gate metal or fixed charge, and the layer was put at the interface by hand. The potentials have no explicit long-range electrostatics. PET-MAD's energies favour large dipoles more than r²SCAN's do, so it probably exaggerates differences between layers. The slab's free faces can set its gap. The melt's height is fixed by an assumed volume for each oxide, which the added thickness mostly repeats.", "note": "This is one small glass. Its step scatters from glass to glass by 0.6 to 1.2 V, depending on the layer, so only the mean of many is a prediction. A state's shares are as the DFT code divides it among the atoms, and another division would give other shares.", "zero_of_the_shifts": "The blank only adds HfO₂ to HfO₂, which should shift nothing, yet its vacuum step lies 0.26 ± 0.05 V from that of the stack with no layer, for an unknown cause. So the zero of these shifts is unsure by about that much, and those from the blank were mostly more negative than the measured ones.", "threshold_shift_of_all_cells_V": {"mean": -0.716, "standard_error": 0.068, "cells": 125, "mean_from_the_stack_with_no_layer": -0.455}, "r2SCAN": {"vacuum_step_hafnia_less_silica_eV": -0.356, "slab_gap_eV": 2.349, "highest_filled_state_shares": {"O": 0.94, "Si": 0.0, "Hf": 0.05, "Po": 0.0, "In": 0.0}, "lowest_empty_state_shares": {"O": 0.47, "Si": 0.01, "Hf": 0.01, "Po": 0.5, "In": 0.01}, "threshold_shift_V": -0.418, "largest_force_left_eV_per_angstrom": 0.06, "dopants": {"In": {"effective_coordination_number": 4.79, "oxygen_bond_angstrom": 2.116, "share_of_its_oxygens_on_Si": 0.4, "share_of_its_oxygens_on_Hf": 0.3}, "Po": {"effective_coordination_number": 4.11, "oxygen_bond_angstrom": 2.128, "share_of_its_oxygens_on_Si": 0.43, "share_of_its_oxygens_on_Hf": 0.43}}, "Si_O_Si_bridges": 40, "oxygens_on_one_Si": 16, "O_O_bonds": 0}, "structure_from_the_learned_potentials": {"cell_angstrom": [10.5, 10.5, 29.0], "elements": "O O O O O O Si O O O O Si O Si O O O O O O Si Si O O O Si O O Si Si O O Si O O O Si Si O O O Si O Si O Si O O O O O Si Si Si O O Si Si O Si O Si O Si O O O Si O O O Si O O O Hf O O O Hf Hf Hf O O O Hf Hf O O O O O O O O O O O Hf O O Hf O Hf O Hf O O Hf Hf O O Hf O O Hf Hf Hf O O O O O Hf Hf Hf O O O O O O Hf O O O Hf Hf O O Hf Hf O O Po O O O O O O Po O Po In O Po Po O O O O O O Po In O", "tags": "10001101011011010100010001101011110100110100101110011000110110110010001012112222121121221212222111111221211221212112211222212111121221121112221211111111111111111111111", "positions_angstrom": [[10.034, 1.72, 17.851], [0.661, 9.747, 7.995], [6.392, 0.08, 5.731], [7.056, 6.276, 7.62], [9.366, 1.241, 11.89], [6.614, 4.605, 9.696], [3.548, 4.322, 8.242], [3.178, 9.994, 14.199], [1.014, 5.761, 5.372], [1.898, 9.258, 10.461], [7.811, 5.166, 12.051], [2.032, 4.522, 5.671], [2.383, 6.846, 11.246], [6.982, 9.662, 9.733], [0.21, 8.219, 5.877], [8.75, 2.091, 9.319], [8.786, 9.761, 6.72], [0.02, 7.544, 10.154], [6.623, 9.384, 8.145], [3.448, 2.837, 8.89], [7.683, 5.137, 8.551], [8.268, 5.813, 13.465], [4.848, 4.446, 7.273], [6.923, 8.059, 5.795], [3.56, 4.6, 5.02], [10.319, 6.171, 9.337], [3.489, 5.318, 9.5], [0.083, 6.417, 7.784], [1.538, 10.278, 9.258], [8.781, 2.547, 7.745], [6.608, 8.273, 10.545], [9.893, 1.851, 14.525], [1.22, 7.971, 11.128], [4.206, 3.871, 19.941], [0.452, 0.403, 5.617], [3.273, 2.22, 14.074], [10.4, 6.648, 6.174], [6.131, 1.59, 6.298], [0.878, 5.099, 9.929], [6.236, 9.53, 18.779], [1.228, 3.154, 5.222], [10.201, 0.882, 13.308], [7.602, 1.926, 6.857], [0.953, 1.858, 6.184], [0.136, 7.679, 15.042], [5.069, 4.354, 5.666], [8.796, 5.768, 9.54], [2.203, 3.897, 17.908], [2.46, 4.256, 11.822], [2.431, 1.623, 6.793], [10.278, 2.245, 7.238], [2.868, 0.827, 13.327], [9.431, 0.938, 10.274], [3.51, 1.493, 7.985], [5.62, 2.829, 5.346], [5.017, 1.381, 7.451], [7.521, 9.788, 17.731], [6.398, 4.867, 11.304], [8.871, 6.285, 5.687], [2.325, 5.312, 10.655], [0.516, 0.867, 9.901], [7.275, 6.494, 6.029], [5.386, 6.093, 11.718], [9.951, 8.324, 13.701], [2.263, 4.556, 7.283], [8.531, 4.134, 7.613], [8.568, 10.078, 9.945], [10.399, 9.663, 6.55], [6.222, 5.468, 5.274], [3.064, 0.186, 8.794], [0.64, 8.17, 12.599], [7.186, 9.444, 6.61], [4.035, 6.629, 20.335], [4.105, 10.23, 23.968], [5.62, 3.59, 11.989], [9.486, 7.962, 19.857], [9.341, 2.584, 21.967], [7.601, 7.79, 23.923], [7.607, 10.233, 23.971], [5.852, 3.832, 23.551], [5.888, 2.811, 19.769], [7.604, 1.173, 22.446], [9.629, 9.891, 13.748], [7.648, 1.554, 20.233], [4.102, 2.538, 23.918], [0.698, 0.187, 18.543], [4.107, 6.418, 22.445], [9.354, 0.054, 22.157], [9.292, 4.042, 18.238], [4.101, 4.981, 23.976], [0.652, 9.128, 19.893], [2.347, 2.578, 21.965], [0.607, 4.977, 23.98], [9.349, 7.832, 21.965], [5.856, 0.055, 22.153], [3.737, 5.653, 14.305], [0.722, 3.918, 19.987], [9.369, 6.576, 18.449], [2.528, 2.908, 19.858], [6.555, 3.778, 18.012], [1.364, 3.477, 15.33], [5.856, 9.083, 23.543], [5.85, 2.581, 21.962], [0.594, 5.344, 18.522], [7.602, 4.982, 23.98], [9.333, 2.675, 19.806], [4.016, 0.795, 12.119], [0.597, 2.535, 23.921], [9.351, 3.832, 23.555], [5.667, 7.72, 19.803], [5.856, 5.302, 22.161], [4.226, 1.33, 20.359], [7.604, 6.421, 22.45], [4.079, 9.057, 20.01], [8.937, 9.498, 18.549], [2.358, 9.08, 23.543], [0.608, 6.415, 22.448], [6.434, 2.37, 16.456], [7.029, 5.543, 14.496], [2.363, 7.827, 21.958], [7.596, 2.539, 23.923], [4.111, 7.788, 23.916], [9.355, 5.305, 22.168], [2.376, 7.829, 19.756], [4.104, 1.169, 22.443], [9.835, 2.968, 16.243], [0.608, 6.619, 20.321], [7.602, 6.964, 20.306], [0.418, 1.322, 20.276], [0.612, 7.786, 23.915], [5.319, 7.8, 14.285], [2.355, 5.3, 22.158], [9.355, 9.084, 23.548], [2.424, 9.325, 18.201], [6.332, 9.671, 12.976], [0.605, 10.227, 23.974], [7.663, 5.35, 18.723], [4.192, 0.06, 18.702], [9.657, 5.037, 13.87], [2.352, 0.052, 22.154], [0.603, 1.167, 22.448], [2.353, 3.831, 23.551], [1.17, 0.087, 16.366], [5.856, 7.83, 21.958], [6.06, 1.154, 12.366], [2.441, 1.306, 18.544], [10.443, 5.15, 16.45], [2.005, 6.706, 18.135], [7.457, 0.797, 17.146], [8.642, 7.404, 13.33], [7.288, 8.826, 16.436], [0.891, 5.639, 14.78], [6.077, 0.348, 10.373], [2.965, 2.705, 16.38], [3.934, 3.957, 13.154], [4.766, 3.737, 15.793], [2.469, 9.111, 16.04], [5.172, 8.125, 12.063], [1.299, 0.819, 12.893], [8.009, 3.312, 15.813], [6.073, 6.546, 18.24], [5.982, 1.237, 14.673], [7.608, 4.14, 20.277], [5.145, 1.75, 18.02], [5.325, 6.049, 15.527], [5.947, 9.694, 15.172], [4.317, 9.904, 16.61]]}, "structure_after_r2SCAN": {"cell_angstrom": [10.5, 10.5, 29.0], "elements": "O O O O O O Si O O O O Si O Si O O O O O O Si Si O O O Si O O Si Si O O Si O O O Si Si O O O Si O Si O Si O O O O O Si Si Si O O Si Si O Si O Si O Si O O O Si O O O Si O O O Hf O O O Hf Hf Hf O O O Hf Hf O O O O O O O O O O O Hf O O Hf O Hf O Hf O O Hf Hf O O Hf O O Hf Hf Hf O O O O O Hf Hf Hf O O O O O O Hf O O O Hf Hf O O Hf Hf O O Po O O O O O O Po O Po In O Po Po O O O O O O Po In O", "tags": "10001101011011010100010001101011110100110100101110011000110110110010001012112222121121221212222111111221211221212112211222212111121221121112221211111111111111111111111", "positions_angstrom": [[10.287, 1.978, 17.441], [0.661, 9.747, 7.995], [6.392, 0.08, 5.731], [7.056, 6.276, 7.62], [9.352, 1.288, 11.807], [6.596, 4.668, 9.699], [3.548, 4.322, 8.242], [3.211, 9.915, 13.742], [1.014, 5.761, 5.372], [1.889, 9.294, 10.441], [7.776, 5.368, 12.036], [2.032, 4.522, 5.671], [2.376, 6.894, 11.204], [7.018, 9.706, 9.696], [0.21, 8.219, 5.877], [8.729, 2.1, 9.305], [8.786, 9.761, 6.72], [0.011, 7.56, 10.108], [6.623, 9.384, 8.145], [3.448, 2.837, 8.89], [7.683, 5.137, 8.551], [8.305, 5.973, 13.446], [4.848, 4.446, 7.273], [6.923, 8.059, 5.795], [3.56, 4.6, 5.02], [10.319, 6.166, 9.331], [3.495, 5.323, 9.496], [0.083, 6.417, 7.784], [1.535, 10.305, 9.237], [8.781, 2.547, 7.745], [6.537, 8.378, 10.532], [10.113, 2.035, 14.302], [1.201, 8.003, 11.075], [4.415, 4.114, 19.531], [0.452, 0.403, 5.617], [3.43, 2.128, 13.846], [10.4, 6.648, 6.174], [6.131, 1.59, 6.298], [0.886, 5.114, 9.938], [6.481, 9.798, 18.355], [1.228, 3.154, 5.222], [10.292, 0.979, 13.151], [7.602, 1.926, 6.857], [0.953, 1.858, 6.184], [0.369, 7.852, 14.962], [5.069, 4.354, 5.666], [8.805, 5.752, 9.539], [2.456, 4.138, 17.514], [2.467, 4.354, 11.874], [2.431, 1.623, 6.793], [10.278, 2.245, 7.238], [2.918, 0.84, 13.009], [9.439, 0.945, 10.217], [3.51, 1.493, 7.985], [5.62, 2.829, 5.346], [5.017, 1.381, 7.451], [7.794, 10.102, 17.363], [6.376, 5.021, 11.294], [8.871, 6.285, 5.687], [2.335, 5.347, 10.651], [0.523, 0.918, 9.84], [7.275, 6.494, 6.029], [5.352, 6.234, 11.701], [10.016, 8.464, 13.71], [2.263, 4.556, 7.283], [8.531, 4.134, 7.613], [8.623, 10.057, 9.903], [10.399, 9.663, 6.55], [6.222, 5.468, 5.274], [3.064, 0.186, 8.794], [0.616, 8.214, 12.53], [7.186, 9.444, 6.61], [4.297, 6.872, 19.857], [4.345, 10.45, 23.518], [5.615, 3.734, 11.973], [9.725, 8.196, 19.432], [9.581, 2.804, 21.516], [7.841, 8.01, 23.472], [7.847, 10.453, 23.52], [6.092, 4.051, 23.1], [6.098, 3.081, 19.336], [7.844, 1.393, 21.995], [9.724, 10.035, 13.7], [7.876, 1.797, 19.758], [4.342, 2.757, 23.467], [0.89, 0.398, 18.13], [4.347, 6.638, 21.994], [9.594, 0.274, 21.706], [9.494, 4.29, 17.831], [4.341, 5.201, 23.526], [0.88, 9.355, 19.481], [2.587, 2.797, 21.515], [0.847, 5.197, 23.53], [9.589, 8.051, 21.514], [6.096, 0.274, 21.703], [3.654, 5.931, 14.223], [0.936, 4.157, 19.571], [9.619, 6.827, 18.008], [2.742, 3.138, 19.459], [6.681, 4.105, 17.539], [1.651, 3.716, 14.881], [6.096, 9.302, 23.092], [6.09, 2.801, 21.512], [0.852, 5.604, 18.129], [7.842, 5.202, 23.53], [9.558, 2.905, 19.38], [4.012, 0.856, 11.758], [0.837, 2.755, 23.47], [9.591, 4.052, 23.104], [5.906, 7.978, 19.375], [6.096, 5.522, 21.71], [4.45, 1.57, 19.89], [7.844, 6.641, 22.0], [4.34, 9.31, 19.604], [9.205, 9.805, 18.176], [2.598, 9.299, 23.093], [0.848, 6.635, 21.998], [6.64, 2.629, 16.028], [7.083, 5.747, 14.516], [2.603, 8.046, 21.508], [7.836, 2.759, 23.473], [4.351, 8.008, 23.466], [9.595, 5.525, 21.718], [2.629, 8.078, 19.344], [4.344, 1.388, 21.992], [10.051, 3.272, 15.884], [0.855, 6.864, 19.873], [7.829, 7.19, 19.828], [0.684, 1.554, 19.831], [0.852, 8.006, 23.464], [5.417, 7.948, 14.167], [2.596, 5.519, 21.708], [9.595, 9.304, 23.098], [2.664, 9.586, 17.834], [6.308, 9.846, 12.752], [0.845, 10.446, 23.523], [7.896, 5.602, 18.271], [4.424, 0.287, 18.274], [9.72, 5.195, 13.727], [2.592, 0.271, 21.704], [0.843, 1.387, 21.997], [2.593, 4.051, 23.1], [1.428, 0.26, 15.949], [6.097, 8.05, 21.508], [6.001, 1.321, 12.098], [2.652, 1.568, 18.066], [10.783, 5.352, 16.116], [2.278, 6.961, 17.694], [7.676, 1.113, 16.807], [8.681, 7.572, 13.394], [7.657, 9.13, 16.069], [1.091, 5.816, 14.375], [6.203, 0.515, 10.169], [3.107, 2.811, 16.105], [3.956, 4.085, 13.214], [4.91, 3.914, 15.308], [2.662, 9.226, 15.697], [5.1, 8.254, 12.018], [1.344, 0.886, 12.62], [8.232, 3.553, 15.43], [6.308, 6.86, 17.719], [6.181, 1.443, 14.347], [7.794, 4.386, 19.811], [5.272, 2.036, 17.522], [5.336, 6.206, 15.454], [6.199, 9.883, 14.892], [4.495, 10.127, 16.179]]}, "run_times": ["melt and quench of 2 cells with the learned potential PET-MAD, 64 runs (167 atoms): 2,156 to 4,934 s each on 4 vCPUs (AMD EPYC, Intel Xeon).", "r²SCAN relaxation, 125 runs (167 atoms): 555 to 2,486 s each on 16 vCPUs (AMD EPYC, Intel Xeon).", "HSE06 single point, 4 runs (167 atoms): 668 to 1,699 s each on 16 vCPUs (AMD EPYC, Intel Xeon)."]}